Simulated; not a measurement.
{"formula": "NaBaBi", "space_group": "P-62m", "property": "relaxed structure and formation energy", "method": {"name": "r²SCAN+rVV10", "program": "our DFT code", "known_error": "On compounds with a large volume per atom in our tests, it missed measured formation enthalpies by 0.06 eV per atom and volumes by 1.7% on average. Its competing phases and elements may have used one too. Put on one zero, their energies agreed within 0.13 meV per atom in nine of ten, but about one magnetic run in fifty ended in another state."}, "notes": ["A learned potential took the relaxation's first steps, and DFT finished it. No distortion of lower symmetry was looked for, except any that an order of spins or orbitals brings, so the crystal may be unstable against one.", "The values with spin–orbit coupling rest on a further run, with no atom moved. All the others leave it out. In our tests on six compounds, our DFT code and VASP differed by 0.01 eV per atom on average in the coupling's effect on the formation energy.", "The hull is built from a list of measured and predicted phases of these elements, in the same method. Most of those were relaxed by a learned potential and then loosely by DFT, which in a few left the potential's cell as it was.", "Without spin–orbit coupling, which lowers free atoms of Tl, Pb, Bi and Po, the cohesive energy is too high.", "A label such as Bi1 counts that element's sites, in the structure's order.", "The formation energy is relative to bcc Na, bcc Ba and rhombohedral Bi.", "Our list of phases has no other structure of this formula, so none was compared.", "Its two gaps alone don't show whether spin–orbit coupling has inverted the bands.", "Without spin–orbit coupling, the gap in r²SCAN+rVV10 of a compound of Pb, Bi or Po can be far wider than the real one, as it is in PbTe and Bi₂Te₃.", "With spin–orbit coupling a gap in r²SCAN+rVV10 is usually too narrow, unless the bands are inverted, so it needn't be nearer the real one than the gap without."], "structure": {"cell": {"a": 8.6, "c": 5.125}, "sites": [["Na", "3f", 0.2404, 0, 0], ["Ba", "3g", 0.5811, 0, 0.5], ["Bi", "1b", 0, 0, 0.5], ["Bi", "2c", "1/3", "2/3", 0]], "relaxed_in": "r²SCAN+rVV10", "before_relaxation": {"source": "a measured one from the Crystallography Open Database", "space_group": "P-62m", "cell": {"a": 8.591, "c": 5.091}, "sites": [["Na", "3f", 0.241, 0, 0], ["Ba", "3g", 0.5805, 0, 0.5], ["Bi", "1b", 0, 0, 0.5], ["Bi", "2c", "1/3", "2/3", 0]]}}, "values": {"formation_energy_eV_per_atom": -0.971, "energy_above_hull_meV_per_atom": 0, "cohesive_energy_eV_per_atom": 2.94, "band_gap_eV": 0.88, "gap_is_direct": true, "least_direct_gap_eV": 0.88, "density_g_per_cm3": 5.61, "volume_Å3_per_atom": 36.47, "magnetic_order": "none", "formation_energy_with_spin_orbit_eV_per_atom": -0.956, "band_gap_with_spin_orbit_eV": 0.51, "least_direct_gap_with_spin_orbit_eV": 0.51, "dimensions_of_bonding": 3, "is_polar": false, "nearest_neighbours_Å": {"Na–Bi": 3.29, "Ba–Bi": 3.6}, "neighbours": {"Na": "4 Bi (2 at 3.29 and 2 at 3.34 Å), 2 Na at 3.58 Å and 6 Ba (2 at 3.89 and 4 at 4.05 Å)", "Ba": "5 Bi (1 at 3.60 and 4 at 3.64 Å), 6 Na (2 at 3.89 and 4 at 4.05 Å) and 4 Ba at 4.47 Å", "Bi1": "6 Na at 3.29 Å and 3 Ba at 3.60 Å", "Bi2": "3 Na at 3.34 Å and 6 Ba at 3.64 Å"}, "lowest_mixture_of_other_formulas": [{"formula": "Na4BaBi2", "space_group": "R-3m", "share_of_atoms": 0.583, "formation_energy_eV_per_atom": -0.686, "structure_is_from": "Alexandria"}, {"formula": "Ba3Bi2", "space_group": "I-42d", "share_of_atoms": 0.417, "formation_energy_eV_per_atom": -1.177, "structure_is_by_analogy": true}], "energy_above_that_mixture_meV_per_atom": -80}, "measured": ["Measured at an unlisted temperature: a = 8.591 Å and c = 5.091 Å (Hirt and Deiseroth, Zeitschrift für anorganische und allgemeine Chemie 630, 1357, 2004; COD 1535327). The relaxed volume is 0.9% larger. In the measured cell, the relaxed fractional coordinates put every atom within 0.01 Å of its measured place.", "Measured: volume 36.16 Å³/atom (diffraction)."], "notes_on_the_results": {"notes": ["The relaxed crystal is itself among the listed phases, one from the Materials Project, and the Materials Project or the COD lists a sample in its space group.", "No moments survive from a start with parallel spins.", "The band gap is direct, at Γ."]}, "run_times": {"relaxation_and_ground_state": ["Our DFT code, r²SCAN+rVV10 single point, 2 runs (9 atoms, 45 k-points): 10 s and 19 s (spin-polarised) on 4 vCPUs (AMD EPYC).", "Our DFT code, r²SCAN+rVV10 relaxation, 2 runs (9 atoms): 10 s (200 k-points, 2 steps) and 12 s (96 k-points, 5 steps) on 16 vCPUs (AMD EPYC).", "Our DFT code, r²SCAN+rVV10 single point with band energies (9 atoms, 96 k-points, bands at 72 k-points): 13 s on 16 vCPUs (AMD EPYC).", "Our DFT code, r²SCAN+rVV10 single point with band energies (9 atoms, 96 k-points, bands at 3 k-points): 14 s on 4 vCPUs (AMD EPYC).", "Our DFT code, r²SCAN+rVV10+SOC single point with band energies, 2 runs (9 atoms, 45 k-points): 12 s (bands at 9 k-points) and 13 s (with a search for the band edges over many further k-points) on 16 vCPUs (AMD EPYC).", "Together these used 19 vCPU-minutes."]}}